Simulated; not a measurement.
{"step": "WBr5* + Si(CH3)3* → WBr4* + SiBr(CH3)3*", "face": "W(110)", "about": "Part of a network of reactions for the thermal atomic layer deposition of W on itself. The slab was cut from the crystal at rev-vdW-DF2's lattice (a = 3.172 Å), and is 6.7 Å thick, with its lowest 50% of atoms held. In rev-vdW-DF2's tests of this slab with Cl, CO and an adatom, a finer k-mesh than the energies' moved an energy of adsorption by up to 0.04 eV (2.1%), a wider cell (where the site was the same) by 0.010 eV (0.5%), and more held layers by 0.02 eV (0.8%), where the percentages are of those energies' mean size.", "method": "Plane-wave PAW DFT in our DFT code. rev-vdW-DF2 made the structures and vibrations, from starts that learned potentials proposed, and r²SCAN+rVV10, optB88-vdW and RPBE are single points on those structures. optB88-vdW is close kin to rev-vdW-DF2, so their agreement shows little, and RPBE has no dispersion, so it binds large fragments too weakly. A star marks what is adsorbed. Each fragment is alone in its cell on a clean face, where a film that grows is crowded and rough. Energies are electronic, with no zero-point energy unless they say so. The slab is W64, with its lowest 32 atoms held, in a cell of 1.14 nm² by 25 Å, with a dipole correction. Its k-mesh is 3×3 for structures and 3×3 for energies, which are extrapolated from a Gaussian smearing of 0.2 eV. Each energy had a search for lower electronic states. rev-vdW-DF2's also tested for a magnet, and the other methods have spin only where it found one. Reactants and products are each at their lowest found, and apart, from runs that aren't among those timed here. For a metal complex that any cycle doses, a whole silane, H2, O2, O3 and N2O, that is only among the forms in which it lands from the gas.", "search": "The learned potential PET-MAD began 36 scans and 80 guesses with the bonds half made, and refined the lowest.", "known_errors": ["Against 9 binding energies of H, O and small molecules on Ru, Rh and Ir, derived from measurements, the mean absolute error was 0.33 eV (29% of the mean size) in rev-vdW-DF2, 0.49 (43%) in r²SCAN+rVV10, 0.33 (29%) in optB88-vdW and 0.29 (25%) in RPBE. In rev-vdW-DF2, all of them were too strong. RPBE's error is mostly that of NH₃ and two alkanes, which it binds too weakly or not at all. In rev-vdW-DF2, 7 differences between them of over 0.2 eV (0.61 on average) were 25% off, and 100% had the right sign. So rev-vdW-DF2 missed our pass mark (0.2 eV and 25%, with differences under 50% off and 85% right in sign). Trends between faces are barely tested. No measured case had a halogen, a precursor or a large ligand, or was on Mo or a compound.", "In all 26 whole reactions that were checked against tabulated enthalpies (of metal halides, carbonyls and RuO₄), all four methods put the way from the gaseous precursor to the film too far uphill, by a mean 1.6 to 1.9 eV a molecule (47% to 57% of the mean size). Their spread doesn't show this error, and how it's shared among the steps is unknown.", "A random 162 steps were searched again on PET-MAD alone, about three times as hard and from another seed. In rev-vdW-DF2 its top was over 0.1 eV lower (about 14% of a typical barrier) in 24, and that much higher in 11. Only 10 of the lower ones were converged saddles that lead to the products, and those were at most 0.5 eV lower.", "As a test of the program alone, VASP made r²SCAN+rVV10 single points on the same structures for 1099 steps of smaller fragments without spin. Its barriers differed from our DFT code's by a mean 0.004 eV (0.6% of their mean size), and by at most 0.03."], "outcome": "Its barrier is unknown, which doesn't show that the step is slow. The search with the potential found no path from these reactants to these products.", "reaction_energy_eV": {"rev-vdW-DF2": 0.55, "r²SCAN+rVV10": 0.75, "optB88-vdW": 0.34, "RPBE": 0.06, "range": "0.69 eV, 162% of their mean size (0.41 eV without RPBE)", "signs": "agree"}, "notes": ["SiBr(CH3)3* is taken as it lands from the gas, with no full bond from its Si to the slab. A form with one may be much lower, and may be the one in which it lands on another face."], "run_times": ["a search for a fragment's poses with the learned potential PET-MAD (106 atoms): 921 s on 16 vCPUs (Intel Xeon).", "a search for a step's saddles with the learned potential PET-MAD (119 atoms): 2,452 s on 16 vCPUs (Intel Xeon)."]}